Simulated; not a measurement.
{"formula": "BiN3S4Cl4", "space_group": "P-1", "property": "band gap", "method": {"name": "HSE06, without phonons or spin–orbit coupling, but for the values that name the coupling", "program": "dft", "known_error": "In our tests on 150 semiconductors to which it gave 1 to 4 eV, HSE06 missed the measured gap by 0.3 eV on average, and was up to about 1 eV too narrow in ionic ones."}, "notes": ["HSE06's band edges were sought on its k-mesh, at points where the ground state's bands lie at or near their edges, and where its own levels pointed to a narrower gap. So a place that symmetry doesn't fix is usually taken from those bands, and is only rough.", "The change that spin–orbit coupling makes to the gap is from HSE06 made self-consistent with it.", "In our tests on 16 gaps under 4 eV, HSE06 with the coupling was 0.2 eV narrower than measured on average, and it can be 1 eV narrower in an ionic crystal.", "Coordinates of k are in the reciprocal axes of the conventional cell."], "structure": {"cell": {"a": 7.429, "b": 9.281, "c": 9.211, "alpha": 67.52, "beta": 86.85, "gamma": 76.38}, "sites": [["Bi", "2i", 0.2447, 0.0386, 0.3819], ["N", "2i", 0.0522, 0.5745, 0.3254], ["N", "2i", 0.1081, 0.6921, 0.0176], ["N", "2i", 0.4142, 0.5677, 0.3139], ["S", "2i", 0.0274, 0.3549, 0.8492], ["S", "2i", 0.2438, 0.5334, 0.4139], ["S", "2i", 0.3045, 0.7121, 0.9594], ["S", "2i", 0.4985, 0.6325, 0.1482], ["Cl", "2i", 0.1178, 0.7825, 0.6155], ["Cl", "2i", 0.146, 0.9496, 0.1777], ["Cl", "2i", 0.3071, 0.3031, 0.1646], ["Cl", "2i", 0.4046, 0.1203, 0.6239]], "relaxed_in": "r²SCAN+rVV10", "starting_structure": "a measured one from the Crystallography Open Database"}, "values": {"band_gap_eV": 2.97, "gap_type": "indirect", "valence_top_at": "zone-boundary point k = (0, 0.5, 0.5)", "conduction_bottom_at": "zone-boundary point k = (0.5, 0, −0.5)", "least_direct_gap_eV": 3.04, "least_direct_gap_at": "near k = (0.37, 0.14, 0.19)", "band_gap_with_spin_orbit_eV": 2.92, "least_direct_gap_with_spin_orbit_eV": 3.0}, "ground_state": {"method": "r²SCAN+rVV10", "program": "dft", "energy_above_hull_meV_per_atom": 232, "band_gap_eV": 2.35, "band_gap_with_spin_orbit_eV": 2.31, "magnetic_order": "none"}, "run_times": {"this_property": ["HSE06 single point with band energies (24 atoms, 18 k-points, bands at 7 k-points): 40 s on 32 vCPUs (AMD EPYC).", "HSE06 single point with band energies (24 atoms, 8 k-points, bands at 3 k-points): 38 s on 16 vCPUs (AMD EPYC).", "HSE06+SOC single point with band energies (24 atoms, 8 k-points, bands at 3 k-points): 2.6 min on 32 vCPUs (AMD EPYC).", "Together these used 1.9 vCPU-hours."]}}